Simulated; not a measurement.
{"formula": "Bi2W2O9", "space_group": "Pbcn", "property": "phonon spectrum", "method": {"name": "harmonic phonons by finite displacements in r²SCAN", "program": "The DFT code for the forces and phonopy 4.13 for the interpolation, with our own scripts for the force constants and sums", "known_error": "In our tests of r²SCAN on insulators without moments, the highest optical frequency at Γ, without any longitudinal shift, was typically 1.3% from the measured one (91 crystals) and the entropy at 298 K 1.2% (62), with nine in ten within about 6 and 4%, but one soft polar mode was 30% too low."}, "notes": ["The force constants are from frozen waves at 8 distinct wavevectors, on a superlattice that is at least 10 Å across.", "The LO–TO splitting is from Born charges and ε∞ found by perturbation theory with r²SCAN.", "The sums over the modes are given whether or not the crystal survives to each temperature, and leave out anharmonicity and thermal expansion.", "An instability between the calculated wavevectors could be missed, as could a weak one to a uniform strain.", "The Debye temperature is that of a Debye spectrum with the same mean frequency, and can lie far from the usual one, which rests on the sound waves.", "The dispersion's lines are in the reciprocal axes of the conventional cell, and run from Γ up to the wave that doubles the primitive cell. A point with * is interpolated, which is least sure for the lowest branches, and can make a real mode imaginary. At ζ = 0 the longitudinal modes have their shift for that direction. Only the lowest and the highest modes are listed, and … stands for the rest.", "Wavevectors q are in the reciprocal axes of the conventional cell.", "The vibrations are calculated without spin–orbit coupling, which can shift them with such heavy atoms."], "structure": {"cell": {"a": 23.837, "b": 5.437, "c": 5.458}, "sites": [["Bi", "8d", 0.1963, 0.2282, 0.134], ["W", "8d", 0.0764, 0.2543, 0.6666], ["O", "4c", 0, 0.6911, 0.25], ["O", "8d", 0.0655, 0.0423, 0.4256], ["O", "8d", 0.0879, 0.4695, 0.9937], ["O", "8d", 0.1514, 0.1809, 0.7269], ["O", "8d", 0.2498, 0.0121, 0.414]], "relaxed_in": "r²SCAN", "starting_structure": "a measured one from the Crystallography Open Database"}, "values": {"has_imaginary_modes": false, "highest_frequency_cm-1": 1025, "optical_frequencies_at_gamma_cm-1": [28, 28, 36, 41, 43, 48, 49, 52, 62, 63, 64, 64, 66, 67, 71, 77, 79, 81, 83, 85, 85, 86, 94, 96, 97, 104, 105, 105, 106, 109, 113, 137, 139, 142, 144, 150, 151, 153, 158, 159, 160, 164, 164, 164, 164, 183, 184, 192, 193, 203, 205, 210, 210, 215, 215, 218, 225, 239, 243, 248, 249, 260, 261, 263, 267, 271, 272, 273, 277, 283, 294, 298, 299, 300, 301, 305, 306, 307, 310, 310, 313, 314, 314, 318, 318, 321, 322, 323, 326, 329, 329, 333, 340, 340, 341, 349, 374, 379, 403, 403, 403, 409, 412, 420, 420, 420, 421, 427, 427, 428, 433, 433, 436, 437, 438, 439, 450, 465, 465, 511, 524, 534, 541, 550, 590, 594, 594, 652, 654, 676, 696, 697, 712, 713, 736, 736, 738, 738, 738, 755, 797, 798, 798, 847, 847, 853, 853, 917, 962, 1010, 1010, 1025, 1025], "frequencies_at_zone_boundary_cm-1": {"q = (1/2, 0, 0)": [17, 17, 18, 18, 27, 27, 43, 43, 46, 46, 57, 57, 65, 65, 66, 66, 73, 73, 80, 80, 83, 83, 86, 86, 96, 96, 100, 100, 105, 105, 105, 105, 111, 111, 139, 139, 142, 142, 150, 150, 156, 156, 162, 162, 164, 164, 168, 168, 183, 183, 192, 192, 204, 204, 211, 211, 215, 215, 221, 221, 242, 242, 249, 249, 261, 261, 267, 267, 269, 269, 276, 276, 293, 293, 299, 299, 305, 305, 306, 306, 310, 310, 314, 314, 315, 315, 316, 316, 322, 322, 323, 323, 329, 329, 340, 340, 346, 346, 376, 376, 402, 402, 406, 406, 410, 410, 420, 420, 420, 420, 427, 427, 430, 430, 436, 436, 439, 439, 450, 450, 465, 465, 528, 528, 546, 546, 590, 590, 594, 594, 653, 653, 696, 696, 712, 712, 736, 736, 738, 738, 738, 738, 797, 797, 798, 798, 847, 847, 853, 853, 962, 962, 1010, 1010, 1025, 1025], "q = (0, 1/2, 0)": [44, 44, 53, 53, 56, 56, 59, 59, 71, 71, 79, 79, 83, 83, 88, 88, 90, 90, 103, 103, 106, 106, 107, 107, 110, 110, 114, 114, 117, 117, 120, 120, 125, 125, 134, 134, 134, 134, 136, 136, 139, 139, 147, 147, 151, 151, 185, 185, 189, 189, 194, 194, 217, 217, 220, 220, 230, 230, 231, 231, 235, 235, 239, 239, 244, 244, 258, 258, 263, 263, 267, 267, 273, 273, 289, 289, 296, 296, 308, 308, 313, 313, 319, 319, 328, 328, 335, 335, 352, 352, 362, 362, 365, 365, 372, 372, 378, 378, 387, 387, 393, 393, 394, 394, 398, 398, 401, 401, 408, 408, 413, 413, 421, 421, 436, 436, 463, 463, 465, 465, 474, 474, 484, 484, 538, 538, 540, 540, 594, 594, 638, 638, 662, 662, 695, 695, 722, 722, 744, 744, 781, 781, 783, 783, 832, 832, 840, 840, 953, 953, 975, 975, 983, 983, 998, 998], "q = (1/2, 1/2, 0)": [45, 45, 51, 51, 57, 57, 58, 58, 71, 71, 78, 78, 85, 85, 87, 87, 90, 90, 104, 104, 104, 104, 108, 108, 110, 110, 114, 114, 116, 116, 120, 120, 126, 126, 134, 134, 134, 134, 136, 136, 139, 139, 148, 148, 151, 151, 186, 186, 189, 189, 194, 194, 218, 218, 220, 220, 229, 229, 231, 231, 234, 234, 239, 239, 244, 244, 256, 256, 261, 261, 272, 272, 273, 273, 290, 290, 297, 297, 302, 302, 317, 317, 318, 318, 328, 328, 335, 335, 352, 352, 362, 362, 365, 365, 372, 372, 378, 378, 386, 386, 392, 392, 396, 396, 398, 398, 401, 401, 408, 408, 413, 413, 420, 420, 436, 436, 463, 463, 465, 465, 478, 478, 480, 480, 538, 538, 540, 540, 596, 596, 634, 634, 664, 664, 694, 694, 722, 722, 744, 744, 781, 781, 783, 783, 832, 832, 840, 840, 953, 953, 975, 975, 983, 983, 998, 998], "q = (0, 0, 1/2)": [47, 47, 51, 51, 60, 60, 60, 60, 69, 69, 78, 78, 85, 85, 90, 90, 96, 96, 99, 99, 101, 101, 105, 105, 106, 106, 109, 109, 126, 126, 128, 128, 132, 132, 136, 136, 144, 144, 144, 144, 146, 146, 148, 148, 162, 162, 167, 167, 193, 193, 196, 196, 208, 208, 210, 210, 219, 219, 228, 228, 230, 230, 231, 231, 239, 239, 246, 246, 255, 255, 260, 260, 263, 263, 275, 275, 287, 287, 314, 314, 322, 322, 331, 331, 340, 340, 364, 364, 364, 364, 371, 371, 378, 378, 380, 380, 384, 384, 387, 387, 391, 391, 396, 396, 403, 403, 410, 410, 416, 416, 420, 420, 423, 423, 426, 426, 439, 439, 443, 443, 475, 475, 488, 488, 524, 524, 534, 534, 620, 620, 630, 630, 678, 678, 685, 685, 734, 734, 735, 735, 780, 780, 780, 780, 792, 792, 792, 792, 972, 972, 972, 972, 988, 988, 988, 988], "q = (1/2, 0, 1/2)": [49, 49, 49, 49, 60, 60, 60, 60, 73, 73, 73, 73, 89, 89, 89, 89, 99, 99, 99, 99, 101, 101, 101, 101, 108, 108, 108, 108, 127, 127, 127, 127, 134, 134, 134, 134, 144, 144, 144, 144, 147, 147, 147, 147, 165, 165, 165, 165, 194, 194, 194, 194, 210, 210, 210, 210, 223, 223, 223, 223, 230, 230, 230, 230, 244, 244, 244, 244, 258, 258, 258, 258, 266, 266, 266, 266, 302, 302, 302, 302, 324, 324, 324, 324, 355, 355, 355, 355, 367, 367, 367, 367, 379, 379, 379, 379, 385, 385, 385, 385, 396, 396, 396, 396, 405, 405, 405, 405, 419, 419, 419, 419, 425, 425, 425, 425, 441, 441, 441, 441, 481, 481, 481, 481, 530, 530, 530, 530, 625, 625, 625, 625, 682, 682, 682, 682, 735, 735, 735, 735, 780, 780, 780, 780, 792, 792, 792, 792, 972, 972, 972, 972, 988, 988, 988, 988], "q = (0, 1/2, 1/2)": [52, 52, 52, 52, 54, 54, 54, 54, 71, 71, 71, 71, 75, 75, 75, 75, 81, 81, 81, 81, 96, 96, 96, 96, 109, 109, 109, 109, 113, 113, 113, 113, 139, 139, 139, 139, 143, 143, 143, 143, 156, 156, 156, 156, 169, 169, 169, 169, 199, 199, 199, 199, 200, 200, 200, 200, 246, 246, 246, 246, 272, 272, 272, 272, 285, 285, 285, 285, 290, 290, 290, 290, 310, 310, 310, 310, 317, 317, 317, 317, 340, 340, 340, 340, 344, 344, 344, 344, 359, 359, 359, 359, 365, 365, 365, 365, 376, 376, 376, 376, 386, 386, 386, 386, 405, 405, 405, 405, 425, 425, 425, 425, 442, 442, 442, 442, 448, 448, 448, 448, 490, 490, 490, 490, 495, 495, 495, 495, 610, 610, 610, 610, 679, 679, 679, 679, 723, 723, 723, 723, 736, 736, 736, 736, 773, 773, 773, 773, 977, 977, 977, 977, 992, 992, 992, 992], "q = (1/2, 1/2, 1/2)": [52, 52, 52, 52, 54, 54, 54, 54, 71, 71, 71, 71, 75, 75, 75, 75, 82, 82, 82, 82, 95, 95, 95, 95, 108, 108, 108, 108, 115, 115, 115, 115, 139, 139, 139, 139, 142, 142, 142, 142, 156, 156, 156, 156, 170, 170, 170, 170, 198, 198, 198, 198, 201, 201, 201, 201, 246, 246, 246, 246, 272, 272, 272, 272, 284, 284, 284, 284, 291, 291, 291, 291, 311, 311, 311, 311, 316, 316, 316, 316, 339, 339, 339, 339, 344, 344, 344, 344, 358, 358, 358, 358, 365, 365, 365, 365, 376, 376, 376, 376, 386, 386, 386, 386, 405, 405, 405, 405, 425, 425, 425, 425, 442, 442, 442, 442, 448, 448, 448, 448, 490, 490, 490, 490, 495, 495, 495, 495, 610, 610, 610, 610, 679, 679, 679, 679, 723, 723, 723, 723, 736, 736, 736, 736, 773, 773, 773, 773, 977, 977, 977, 977, 992, 992, 992, 992]}, "dispersion_cm-1": {"(ζ, 0, 0)": {"ζ = 0": [0, 0, 0, 28, 28, 36, 41, 43, 48, 49, 52, 62, 63, 64, 66, 67, 71, "…", 853, 853, 962, 962, 1010, 1010, 1025, 1025], "ζ = 1/4*": [9, 9, 14, 24, 25, 37, 39, 44, 46, 48, 53, 61, 64, 65, 66, "…", 847, 847, 853, 853, 962, 962, 1010, 1010, 1025, 1025], "ζ = 1/2": [17, 17, 18, 18, 27, 27, 43, 43, 46, 46, 57, 57, 65, 65, 66, 66, 73, 73, 80, 80, 83, 83, 86, 86, 96, 96, 100, 100, 105, 105, "…", 847, 847, 853, 853, 962, 962, 1010, 1010, 1025, 1025]}, "(0, ζ, 0)": {"ζ = 0": [0, 0, 0, 28, 28, 36, 41, 43, 48, 52, 62, 62, 63, 64, 64, 66, 67, "…", 917, 962, 1010, 1011, 1025, 1025], "ζ = 1/4*": [32, 35, 42, 45, 48, 51, 55, 56, 59, 61, 63, 66, 71, 73, 78, "…", 947, 1003, 1004, 1019, 1019], "ζ = 1/2": [44, 44, 53, 53, 56, 56, 59, 59, 71, 71, 79, 79, 83, 83, 88, 88, 90, 90, 103, 103, 106, 106, 107, 107, 110, 110, 114, 114, 117, 117, "…", 840, 840, 953, 953, 975, 975, 983, 983, 998, 998]}, "(0, 0, ζ)": {"ζ = 0": [0, 0, 0, 28, 28, 36, 43, 48, 48, 49, 52, 63, 64, 64, 66, 66, 67, "…", 897, 917, 962, 1010, 1010, 1025, 1025], "ζ = 1/4*": [33, 34, 41, 44, 46, 51, 56, 60, 62, 62, 67, 72, 73, 75, 77, "…", 951, 1002, 1002, 1017, 1017], "ζ = 1/2": [47, 47, 51, 51, 60, 60, 60, 60, 69, 69, 78, 78, 85, 85, 90, 90, 96, 96, 99, 99, 101, 101, 105, 105, 106, 106, 109, 109, 126, 126, "…", 792, 792, 972, 972, 972, 972, 988, 988, 988, 988]}}, "density_of_states": {"bin_width_cm-1": 100, "percent_of_modes": [15, 18, 16, 17, 13, 4, 4, 6, 2, 4, 1]}, "mean_frequency_cm-1": 351, "mean_frequency_by_element_cm-1": {"Bi": 102, "W": 203, "O": 439}, "debye_temperature_of_the_mean_frequency_K": 673, "widest_gap_cm-1": 0, "zero_point_energy_meV_per_atom": 65.2, "vibrational_free_energy_meV_per_atom": {"50 K": 65, "100 K": 62, "200 K": 51, "298 K": 31, "600 K": -64, "1000 K": -246}, "vibrational_entropy_J_per_K_mol_atoms": {"50 K": 2.3, "100 K": 6.9, "200 K": 15.5, "298 K": 22.5, "600 K": 37.4, "1000 K": 49.5}, "isochoric_heat_capacity_J_per_K_mol_atoms": {"50 K": 4.2, "100 K": 9.1, "200 K": 15.7, "298 K": 19.2, "600 K": 23.0, "1000 K": 24.2}, "isochoric_specific_heat_at_298_K_J_per_g_K": 0.268, "mean_on_site_force_constant_N_per_m": {"Bi": 185, "W": 752, "O": 234}, "rms_displacement_along_one_axis_at_298_K_Å": {"Bi": 0.084, "W": 0.059, "O": 0.092}, "rms_displacement_along_one_axis_at_0_K_Å": {"Bi": 0.032, "W": 0.027, "O": 0.058}, "rms_displacement_by_axis_at_298_K_Å": {"Bi": {"a": 0.084, "b": 0.081, "c": 0.086}, "W": {"a": 0.059, "b": 0.06, "c": 0.059}, "O": {"a": 0.091, "b": 0.091, "c": 0.093}}}, "ground_state": {"method": "r²SCAN", "program": "dft", "energy_above_hull_meV_per_atom": 0, "magnetic_order": "none"}, "notes_on_the_results": {"notes": ["The optical frequencies at Γ are without the shift of the longitudinal modes, which takes none above the highest.", "The zone's boundary is listed only where a wave doubles the cell. The softest mode there has 51% of its kinetic energy on Bi, 35% on W and 14% on O, and moves the atoms mostly along c.", "The spectrum has no gap wider than 6 cm⁻¹.", "The remaining notes are on the crystal's structure and ground state.", "Without spin–orbit coupling, a wide gap in r²SCAN of an oxide of Bi is typically within about 10% of the measured edge of absorption."]}, "run_times": {"this_property": ["r²SCAN single point, 181 runs: from 86 s (52 atoms, 64 k-points) to 8.8 min (104 atoms, 32 k-points) on 16 vCPUs, summing to 12 h.", "r²SCAN DFPT permittivity and Born charges with their ground state (52 atoms, 24 k-points, further k-points of its own for the field's response): 84 s on 16 vCPUs (AMD EPYC).", "phonopy, phonon spectrum and thermal properties from given force constants (52 atoms): 29 s on 4 vCPUs (Intel Xeon).", "phonopy, phonon density of states from given force constants (52 atoms): 4 s on 4 vCPUs (Intel Xeon).", "phonopy, phonon dispersion from given force constants (52 atoms): 4 s on 4 vCPUs (Intel Xeon).", "Together these used 188 vCPU-hours."]}}